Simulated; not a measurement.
{"formula": "CaH4As2O8", "space_group": "P-1", "property": "infrared spectrum", "method": {"name": "r²SCAN, from the harmonic vibrations at Γ and the Born charges", "program": "dft", "known_error": "In our tests of r²SCAN on 200 measured infrared and Raman lines of 41 crystals, half of the frequencies were within 1.6% and nine in ten within 7%, soft ones worst, but no intensity was compared with a measurement."}, "notes": ["By symmetry, the optical modes are 42Ag, seen in Raman spectra alone; and 45Au, seen in infrared spectra alone.", "Only a few kinds of bond are examined in naming a mode's motion, so it may also stretch others.", "The lines are at their harmonic, transverse frequencies, and a negative one is imaginary. Stability away from Γ wasn't calculated. Intensities are areas, averaged over directions and for a mole of the formula as it's written. A relative one has the largest as 100, and is null where symmetry forbids the line. Only the main shares of the kinetic energy are given.", "The remaining notes are on the crystal's structure and ground state.", "The gap in r²SCAN is typically 20 to 30% too narrow, by our tests."], "caution": "Some of these results are doubtful; see the notes after them.", "structure": {"cell": {"a": 5.724, "b": 7.681, "c": 8.545, "alpha": 110.28, "beta": 109.77, "gamma": 92.68}, "sites": [["Ca", "2i", 0.1866, 0.8116, 0.4163], ["H", "1a", 0, 0, 0], ["H", "1h", 0.5, 0.5, 0.5], ["H", "2i", 0.1401, 0.6056, 0.7614], ["H", "2i", 0.2243, 0.4841, 0.0085], ["H", "2i", 0.4227, 0.1766, 0.0691], ["As", "2i", 0.1704, 0.2326, 0.3135], ["As", "2i", 0.4851, 0.239, 0.8427], ["O", "2i", 0.0251, 0.0924, 0.3759], ["O", "2i", 0.0327, 0.4331, 0.3284], ["O", "2i", 0.1607, 0.1361, 0.1012], ["O", "2i", 0.2201, 0.3248, 0.8131], ["O", "2i", 0.2616, 0.5987, 0.1206], ["O", "2i", 0.4237, 0.7908, 0.9539], ["O", "2i", 0.4714, 0.3325, 0.4564], ["O", "2i", 0.497, 0.9405, 0.3267]], "relaxed_in": "r²SCAN", "starting_structure": "a measured one from the Crystallography Open Database"}, "values": {"infrared_active_lines": 45, "strongest_line_cm-1": null, "as_calculated_for_the_unstable_structure": {"strongest_line_cm-1": null, "its_intensity_km_per_mol": null, "total_intensity_km_per_mol": 20506, "highest_polar_longitudinal_frequency_cm-1": 3549, "lines": [{"frequency_cm-1": -628, "symmetry": "Au", "relative_intensity": 100, "raman_active": false, "kinetic_energy": "H 70%, O 17%"}, {"frequency_cm-1": 80, "symmetry": "Au", "relative_intensity": 0, "raman_active": false, "kinetic_energy": "O 53%, As 36%"}, {"frequency_cm-1": 86, "symmetry": "Ag", "relative_intensity": null, "raman_active": true, "kinetic_energy": "As 52%, O 39%"}, {"frequency_cm-1": 93, "symmetry": "Au", "relative_intensity": 0, "raman_active": false, "kinetic_energy": "O 69%, As 21%"}, {"frequency_cm-1": 94, "symmetry": "Ag", "relative_intensity": null, "raman_active": true, "kinetic_energy": "As 49%, O 43%"}, {"frequency_cm-1": 97, "symmetry": "Au", "relative_intensity": 0, "raman_active": false, "kinetic_energy": "As 49%, O 40%"}, {"frequency_cm-1": 107, "symmetry": "Ag", "relative_intensity": null, "raman_active": true, "kinetic_energy": "O 49%, As 46%"}, {"frequency_cm-1": 111, "symmetry": "Ag", "relative_intensity": null, "raman_active": true, "kinetic_energy": "O 68%, As 30%"}, {"frequency_cm-1": 116, "symmetry": "Au", "relative_intensity": 0, "raman_active": false, "kinetic_energy": "O 66%, Ca 19%"}, {"frequency_cm-1": 126, "symmetry": "Au", "relative_intensity": 0, "raman_active": false, "kinetic_energy": "O 73%, As 22%"}, {"frequency_cm-1": 131, "symmetry": "Au", "relative_intensity": 0, "raman_active": false, "kinetic_energy": "O 81%"}, {"frequency_cm-1": 134, "symmetry": "Ag", "relative_intensity": null, "raman_active": true, "kinetic_energy": "As 46%, O 45%"}, {"frequency_cm-1": 145, "symmetry": "Au", "relative_intensity": 0, "raman_active": false, "kinetic_energy": "O 66%, As 25%"}, {"frequency_cm-1": 147, "symmetry": "Ag", "relative_intensity": null, "raman_active": true, "kinetic_energy": "O 77%, As 18%"}, {"frequency_cm-1": 155, "symmetry": "Ag", "relative_intensity": null, "raman_active": true, "kinetic_energy": "O 57%, Ca 27%"}, {"frequency_cm-1": 168, "symmetry": "Ag", "relative_intensity": null, "raman_active": true, "kinetic_energy": "O 56%, Ca 24%, As 18%"}, {"frequency_cm-1": 169, "symmetry": "Au", "relative_intensity": 1, "raman_active": false, "kinetic_energy": "O 64%, Ca 23%"}, {"frequency_cm-1": 178, "symmetry": "Ag", "relative_intensity": null, "raman_active": true, "kinetic_energy": "O 46%, As 33%, Ca 19%"}, {"frequency_cm-1": 186, "symmetry": "Ag", "relative_intensity": null, "raman_active": true, "kinetic_energy": "Ca 57%, O 40%"}, {"frequency_cm-1": 189, "symmetry": "Ag", "relative_intensity": null, "raman_active": true, "kinetic_energy": "O 91%"}, {"frequency_cm-1": 195, "symmetry": "Au", "relative_intensity": 0, "raman_active": false, "kinetic_energy": "O 56%, Ca 31%"}, {"frequency_cm-1": 210, "symmetry": "Au", "relative_intensity": 2, "raman_active": false, "kinetic_energy": "Ca 52%, O 42%"}, {"frequency_cm-1": 210, "symmetry": "Ag", "relative_intensity": null, "raman_active": true, "kinetic_energy": "O 48%, Ca 45%"}, {"frequency_cm-1": 218, "symmetry": "Ag", "relative_intensity": null, "raman_active": true, "kinetic_energy": "O 83%"}, {"frequency_cm-1": 223, "symmetry": "Au", "relative_intensity": 4, "raman_active": false, "kinetic_energy": "O 53%, Ca 39%"}, {"frequency_cm-1": 229, "symmetry": "Ag", "relative_intensity": null, "raman_active": true, "kinetic_energy": "Ca 65%, O 25%"}, {"frequency_cm-1": 243, "symmetry": "Au", "relative_intensity": 0, "raman_active": false, "kinetic_energy": "O 57%, Ca 27%"}, {"frequency_cm-1": 265, "symmetry": "Ag", "relative_intensity": null, "raman_active": true, "kinetic_energy": "O 83%"}, {"frequency_cm-1": 277, "symmetry": "Au", "relative_intensity": 0, "raman_active": false, "kinetic_energy": "O 91%"}, {"frequency_cm-1": 284, "symmetry": "Au", "relative_intensity": 1, "raman_active": false, "kinetic_energy": "O 92%"}, {"frequency_cm-1": 287, "symmetry": "Ag", "relative_intensity": null, "raman_active": true, "kinetic_energy": "O 88%"}, {"frequency_cm-1": 301, "symmetry": "Ag", "relative_intensity": null, "raman_active": true, "kinetic_energy": "O 65%, As 24%"}, {"frequency_cm-1": 306, "symmetry": "Au", "relative_intensity": 2, "raman_active": false, "kinetic_energy": "O 80%"}, {"frequency_cm-1": 321, "symmetry": "Au", "relative_intensity": 5, "raman_active": false, "kinetic_energy": "O 67%, As 25%"}, {"frequency_cm-1": 332, "symmetry": "Ag", "relative_intensity": null, "raman_active": true, "kinetic_energy": "O 67%, As 20%"}, {"frequency_cm-1": 342, "symmetry": "Au", "relative_intensity": 0, "raman_active": false, "kinetic_energy": "O 87%"}, {"frequency_cm-1": 350, "symmetry": "Ag", "relative_intensity": null, "raman_active": true, "kinetic_energy": "O 83%"}, {"frequency_cm-1": 353, "symmetry": "Au", "relative_intensity": 3, "raman_active": false, "kinetic_energy": "O 77%, As 17%"}, {"frequency_cm-1": 363, "symmetry": "Ag", "relative_intensity": null, "raman_active": true, "kinetic_energy": "O 81%"}, {"frequency_cm-1": 382, "symmetry": "Au", "relative_intensity": 0, "raman_active": false, "kinetic_energy": "O 84%"}, {"frequency_cm-1": 386, "symmetry": "Ag", "relative_intensity": null, "raman_active": true, "kinetic_energy": "O 84%"}, {"frequency_cm-1": 387, "symmetry": "Au", "relative_intensity": 2, "raman_active": false, "kinetic_energy": "O 82%"}, {"frequency_cm-1": 393, "symmetry": "Ag", "relative_intensity": null, "raman_active": true, "kinetic_energy": "O 78%, As 16%"}, {"frequency_cm-1": 416, "symmetry": "Ag", "relative_intensity": null, "raman_active": true, "kinetic_energy": "O 83%"}, {"frequency_cm-1": 421, "symmetry": "Au", "relative_intensity": 0, "raman_active": false, "kinetic_energy": "O 81%"}, {"frequency_cm-1": 430, "symmetry": "Au", "relative_intensity": 5, "raman_active": false, "kinetic_energy": "O 79%"}, {"frequency_cm-1": 582, "symmetry": "Ag", "relative_intensity": null, "raman_active": true, "kinetic_energy": "H 56%, O 41%"}, {"frequency_cm-1": 590, "symmetry": "Au", "relative_intensity": 2, "raman_active": false, "kinetic_energy": "H 90%"}, {"frequency_cm-1": 602, "symmetry": "Ag", "relative_intensity": null, "raman_active": true, "kinetic_energy": "O 61%, H 33%"}, {"frequency_cm-1": 641, "symmetry": "Au", "relative_intensity": 0, "raman_active": false, "kinetic_energy": "O 70%, H 22%"}, {"frequency_cm-1": 650, "symmetry": "Ag", "relative_intensity": null, "raman_active": true, "kinetic_energy": "O 93%"}, {"frequency_cm-1": 712, "symmetry": "Ag", "relative_intensity": null, "raman_active": true, "kinetic_energy": "O 82%, As 15%"}, {"frequency_cm-1": 719, "symmetry": "Au", "relative_intensity": 4, "raman_active": false, "kinetic_energy": "O 70%, H 18%"}, {"frequency_cm-1": 738, "symmetry": "Ag", "relative_intensity": null, "raman_active": true, "kinetic_energy": "O 77%"}, {"frequency_cm-1": 738, "symmetry": "Au", "relative_intensity": 4, "raman_active": false, "kinetic_energy": "O 79%"}, {"frequency_cm-1": 749, "symmetry": "Ag", "relative_intensity": null, "raman_active": true, "kinetic_energy": "O 69%, H 18%"}, {"frequency_cm-1": 764, "symmetry": "Au", "relative_intensity": 3, "raman_active": false, "kinetic_energy": "O 55%, H 35%"}, {"frequency_cm-1": 796, "symmetry": "Au", "relative_intensity": 1, "raman_active": false, "kinetic_energy": "H 57%, O 38%"}, {"frequency_cm-1": 798, "symmetry": "Ag", "relative_intensity": null, "raman_active": true, "kinetic_energy": "H 71%, O 23%"}, {"frequency_cm-1": 816, "symmetry": "Au", "relative_intensity": 2, "raman_active": false, "kinetic_energy": "O 68%, H 24%"}, {"frequency_cm-1": 839, "symmetry": "Au", "relative_intensity": 4, "raman_active": false, "kinetic_energy": "O 48%, H 45%"}, {"frequency_cm-1": 852, "symmetry": "Ag", "relative_intensity": null, "raman_active": true, "kinetic_energy": "O 57%, H 36%"}, {"frequency_cm-1": 872, "symmetry": "Ag", "relative_intensity": null, "raman_active": true, "kinetic_energy": "O 93%"}, {"frequency_cm-1": 873, "symmetry": "Au", "relative_intensity": 4, "raman_active": false, "kinetic_energy": "O 83%"}, {"frequency_cm-1": 886, "symmetry": "Ag", "relative_intensity": null, "raman_active": true, "kinetic_energy": "O 52%, H 41%"}, {"frequency_cm-1": 897, "symmetry": "Au", "relative_intensity": 10, "raman_active": false, "kinetic_energy": "O 74%, As 21%"}, {"frequency_cm-1": 900, "symmetry": "Ag", "relative_intensity": null, "raman_active": true, "kinetic_energy": "O 68%, As 17%"}, {"frequency_cm-1": 916, "symmetry": "Ag", "relative_intensity": null, "raman_active": true, "kinetic_energy": "O 76%"}, {"frequency_cm-1": 926, "symmetry": "Ag", "relative_intensity": null, "raman_active": true, "kinetic_energy": "O 81%, As 18%"}, {"frequency_cm-1": 938, "symmetry": "Au", "relative_intensity": 11, "raman_active": false, "kinetic_energy": "O 51%, H 31%, As 19%"}, {"frequency_cm-1": 1069, "symmetry": "Au", "relative_intensity": 4, "raman_active": false, "kinetic_energy": "H 86%"}, {"frequency_cm-1": 1088, "symmetry": "Au", "relative_intensity": 0, "raman_active": false, "kinetic_energy": "H 95%"}, {"frequency_cm-1": 1108, "symmetry": "Ag", "relative_intensity": null, "raman_active": true, "kinetic_energy": "H 87%"}, {"frequency_cm-1": 1108, "symmetry": "Au", "relative_intensity": 0, "raman_active": false, "kinetic_energy": "H 86%"}, {"frequency_cm-1": 1125, "symmetry": "Au", "relative_intensity": 1, "raman_active": false, "kinetic_energy": "H 87%"}, {"frequency_cm-1": 1183, "symmetry": "Au", "relative_intensity": 2, "raman_active": false, "kinetic_energy": "H 91%"}, {"frequency_cm-1": 1227, "symmetry": "Ag", "relative_intensity": null, "raman_active": true, "kinetic_energy": "H 91%"}, {"frequency_cm-1": 1266, "symmetry": "Ag", "relative_intensity": null, "raman_active": true, "kinetic_energy": "H 94%"}, {"frequency_cm-1": 1280, "symmetry": "Au", "relative_intensity": 2, "raman_active": false, "kinetic_energy": "H 93%"}, {"frequency_cm-1": 1481, "symmetry": "Au", "relative_intensity": 0, "raman_active": false, "kinetic_energy": "H 96%"}, {"frequency_cm-1": 1555, "symmetry": "Au", "relative_intensity": 0, "raman_active": false, "kinetic_energy": "H 96%"}, {"frequency_cm-1": 3031, "symmetry": "Au", "relative_intensity": 33, "raman_active": false, "kinetic_energy": "H 93%", "motion": "stretches O–H"}, {"frequency_cm-1": 3035, "symmetry": "Ag", "relative_intensity": null, "raman_active": true, "kinetic_energy": "H 93%", "motion": "stretches O–H"}, {"frequency_cm-1": 3069, "symmetry": "Ag", "relative_intensity": null, "raman_active": true, "kinetic_energy": "H 93%", "motion": "stretches O–H"}, {"frequency_cm-1": 3129, "symmetry": "Au", "relative_intensity": 35, "raman_active": false, "kinetic_energy": "H 94%", "motion": "stretches O–H"}, {"frequency_cm-1": 3533, "symmetry": "Au", "relative_intensity": 13, "raman_active": false, "kinetic_energy": "H 94%", "motion": "stretches O–H"}, {"frequency_cm-1": 3538, "symmetry": "Ag", "relative_intensity": null, "raman_active": true, "kinetic_energy": "H 94%", "motion": "stretches O–H"}]}}, "ground_state": {"method": "r²SCAN", "program": "dft", "energy_above_hull_meV_per_atom": 23, "magnetic_order": "none"}, "notes_on_the_results": {"notes": ["The mode at 628i cm⁻¹ would give the strongest line if its frequency were real. No line or strength counts as a value, since the structure is unstable.", "The Born charges, as means over directions and each element's atoms, are 2.57 for Ca, 0.79 for H, 3.33 for As and −1.55 for O. A line's dipole needn't follow from the mean Born charges, since their principal values run from 0.08 to 2.94 for H and from −2.70 to −0.79 for O.", "An imaginary frequency means that in r²SCAN the crystal would distort along that vibration. Moving the atoms along the vibration at 628i cm⁻¹ would lower the space group to P1.", "A proton lies in a short hydrogen bond, which harmonic vibrations describe poorly."]}, "run_times": {"this_property": ["r²SCAN DFPT Γ-point phonons, permittivity and Born charges with their ground state (30 atoms, 36 k-points, further k-points of its own for the field's response): 2.1 min on 16 vCPUs (Intel Xeon)."]}}